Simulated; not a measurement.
{"formula": "CaPuF6", "space_group": "R-3m", "property": "magnetic ground state among collinear orders", "method": {"name": "r²SCAN+U (U = 1 eV on Pu)", "program": "dft", "known_error": "Our tests don't give its error for the magnetic order of a compound of Np or Pu, and it can choose the wrong order, or give one to a crystal that really has none."}, "notes": ["The moments are spins alone, and a site's is that within a sphere whose radius is about 0.4 of its atom's shortest bond.", "The values with spin–orbit coupling rest on a further run, with no atom moved and the spins started along c. All the others leave it out. A small change in an actinide's spin doesn't show that the coupling matters little.", "The moments on plutonium are the spins alone, without the orbital moment, which opposes the spin and is usually as large or larger. The real moments on plutonium, and their order, may be quite different, or they may vanish."], "caution": "Some of these results are doubtful; see the notes after them.", "values": {"magnetic_order": "ferromagnetic", "kind_of_order_is_decided_in_this_method": false, "net_moment_μB_per_formula_unit": 4.0, "magnetisation_T": 0.27, "site_moments_μB": {"Pu": 3.51}, "with_spin_orbit": {"sizes_of_spin_moments_μB": {"Pu": 3.35}, "net_spin_moment_μB_per_formula_unit": 3.84}, "without_it_on_the_same_k_points": {"sizes_of_spin_moments_μB": {"Pu": 3.51}, "net_spin_moment_μB_per_formula_unit": 4.0}, "list_of_orders": [{"order": "spins opposed in 2/3 of the Pu–Pu pairs at 6.14 Å and 1/3 at 6.34 Å", "energy_meV_per_magnetic_atom": -0.2}, {"order": "spins opposed in none of the Pu–Pu pairs at 6.14 Å and all at 6.34 Å", "energy_meV_per_magnetic_atom": -0.1}, {"order": "spins opposed in 2/3 of the Pu–Pu pairs at 6.14 Å and 2/3 at 6.34 Å", "energy_meV_per_magnetic_atom": -0.1}, {"order": "parallel spins", "energy_meV_per_magnetic_atom": 0}]}, "structure": {"cell": {"a": 6.143, "c": 15.778}, "sites": [["Ca", "3a", 0, 0, 0], ["Pu", "3b", 0, 0, 0.5], ["F", "18h", 0.162, 0.838, 0.5829]], "relaxed_in": "r²SCAN+U (U = 1 eV on Pu)", "starting_structure": "a calculated one from the Open Quantum Materials Database"}, "ground_state": {"method": "r²SCAN+U", "program": "dft", "energy_above_hull_meV_per_atom": 70}, "notes_on_the_results": {"notes": ["By their coarse meshes of k-points, the list's energies can be several meV off.", "The lowest orders that were compared lie within 1 meV per magnetic atom of each other, so in this method the crystal would order only below about 10 K, if at all, unless other pairs of spins couple more strongly.", "The crystal's relaxation began in space group Fm-3m with 8 atoms in the primitive cell, and didn't keep that symmetry.", "The magnetic order is undecided, since the lowest states are too close to rank with confidence. One of them has opposed spins and no net moment, and the values are for another.", "This is the lowest state found from four collinear starts. The list's distances and energies, per Pu, are from rougher runs with fewer k-points, on the structure relaxed from parallel spins. With the full k-points, and relaxed only where that promised a gain, the best other state lies within 0.1 meV per Pu of it. The gap depends on the order: in r²SCAN+U and on the same k-points, another state, with opposed spins and no net moment, has a gap that is 0.06 eV wider.", "The electrons with a U may settle in several states, and this is the lowest that a search found in this cell. The orbitals with a U have less symmetry than the starting structure, and the atoms were free to follow. An order of f orbitals can distort a crystal far more here than it really does."]}}